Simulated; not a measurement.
{"formula": "Mg2SnSiP4", "space_group": "I-4", "property": "self-trapping of a carrier as a small polaron", "of": {"carrier": "hole"}, "method": {"name": "r²SCAN supercell at one k-point, searched from several distortions in PBEsol, with the carrier's self-interaction avoided by taking its energy from an orbital of the distorted, neutral cell and its forces from a run with a twentieth of it, and corrected for the cell's size", "program": "VASP 6.6.1, with our DFT code for the permittivities, and pydefect 0.10.1 for the correction", "known_error": "In 34 cases in oxides and halides, of which only three were free holes, it agreed with measurement on whether a carrier traps itself."}, "notes": ["A starting distortion around a single atom was calculated for P, and for no other element.", "Only a few of the crystal's bonds and sites were distorted, so a trap elsewhere isn't ruled out.", "The values leave out spin–orbit coupling.", "The remaining notes are on the crystal's structure and ground state.", "The gap in r²SCAN is typically 20 to 30% too narrow, by our tests."], "values": {"trapping_energy_eV": 0.0}, "structure": {"cell": {"a": 5.8, "c": 10.888}, "sites": [["Mg", "2a", 0, 0, 0], ["Mg", "2c", 0, 0.5, 0.25], ["Sn", "2b", 0, 0, 0.5], ["Si", "2d", 0, 0.5, 0.75], ["P", "8g", 0.2287, 0.273, 0.8661]], "relaxed_in": "r²SCAN", "starting_structure": "a calculated one from the Open Quantum Materials Database"}, "ground_state": {"method": "r²SCAN", "program": "our DFT code", "energy_above_hull_meV_per_atom": 4, "magnetic_order": "none"}, "notes_on_the_results": {"notes": ["The supercell has 48 atoms, and its images lie 10.7 Å apart. In that cell, at one mean-value k-point, away from Γ, VASP relaxed one starting distortion with PBEsol, and then with r²SCAN the lowest that stayed localised. In r²SCAN, at that k-point, the undistorted cell's highest filled orbital is 86% on P, 7% on Sn and 7% on Mg, counting only what lies within spheres about the atoms.", "No self-trapped hole was found. Held on a pair of P that were 3.74 Å apart, it costs 0.14 eV more than a free hole at the valence-band top, and is on the verge of spreading out. So the trapping energy is given as 0. A large polaron, wider than the cell, isn't ruled out."]}, "run_times": {"this_property": ["Our DFT code, r²SCAN single point (8 atoms, 4×4×4 k-mesh): 6 s on 4 vCPUs (AMD EPYC).", "Our DFT code, r²SCAN DFPT Γ-point phonons, permittivity and Born charges with their ground state (8 atoms, 75 k-points, further k-points of its own for the field's response): 23 s on 16 vCPUs (AMD EPYC).", "pydefect, finite-size charge corrections, 2 runs: 2 to 3 s each on 4 vCPUs (AMD EPYC)."]}}